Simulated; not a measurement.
{"formula": "ZnGeO3", "space_group": "R3c", "property": "point defect", "of": {"defect": "Li on Zn's site"}, "method": {"name": "HSE06 supercell at one k-point, with the atoms held where r²SCAN left them after a search in PBEsol, and corrected for its size", "program": "VASP 6.6.1, with our DFT code for the band gap and the permittivities, and pydefect 0.10.1 for the correction", "known_error": "Only two deep acceptors' levels were checked, which were 0.06 and 0.13 eV deeper than measured; it binds localised holes less deeply than our study in r²SCAN, by up to 2 eV in the widest gaps."}, "notes": ["Charges from +1 to −1 were calculated, in a supercell of 80 atoms whose images lie 10.0 Å apart. There, at one mean-value k-point, away from Γ, VASP relaxed ten defect structures with PBEsol, and then, with r²SCAN, the best at each charge that the defect held. A relaxation stops, often at its first step in the second functional, once it is predicted to gain under 4 meV more in the first or 8 meV in the second, and that gain is counted. One that runs out of steps may have up to 50 meV left. The size correction (after Kumagai and Oba) uses a static permittivity of 14 to 26 by axis.", "This Li has no valence electron left to give once the defect's charge is −1, so at +1 the further holes are on the host's atoms. Only the nearest neighbours are listed, so longer bonds may be left out.", "The remaining notes are on the crystal's structure and ground state.", "The gap of an oxide of Zn, Cd, In or tetravalent Sn in r²SCAN is often half the real one."], "caution": "Some of these results are doubtful; see the notes after them.", "values": {"host_band_gap_eV": 3.68, "stable_charges": null, "transition_levels": [{"charges": "+1/0", "above_valence_band_eV": null, "below_conduction_band_eV": null}, {"charges": "0/-1", "above_valence_band_eV": null, "below_conduction_band_eV": null}]}, "structure": {"cell": {"a": 5.016, "c": 13.051}, "sites": [["Zn", "6a", 0, 0, 0], ["Ge", "6a", 0, 0, 0.2238], ["O", "18b", 0.0542, 0.345, 0.2967]], "relaxed_in": "r²SCAN", "starting_structure": "a calculated one from the Open Quantum Materials Database"}, "ground_state": {"method": "r²SCAN", "program": "our DFT code", "energy_above_hull_meV_per_atom": 81, "magnetic_order": "none"}, "notes_on_the_results": {"notes": ["VASP then ran HSE06 on three of the defect's structures and on the perfect cell, with the atoms held. Those are the states that were stable in r²SCAN or might become so, and the hybrid hasn't tested any other charge. The valence-band top is the perfect cell's highest level, moved by r²SCAN's step from its k-point to the true top, and the gap of 3.7 eV is HSE06's by our DFT code.", "As the Fermi level rises through the gap, the defect's charge seems to go from +1 to 0, then −1. (+1/0) isn't settled: at a charge of 0, the study in r²SCAN, with self-interaction taken out, traps its hole, and the hybrid binds it less than that study does, and by under 0.6 eV if at all, on a structure from that study. The charge of +1 may not be stable at all, since the state at a charge of 0 may lie lower. (0/−1) isn't settled: at a charge of 0, the study in r²SCAN, with self-interaction taken out, traps its hole, and the hybrid binds it less than that study does, and by under 0.6 eV if at all, on a structure from that study. Whatever that state's energy, the charges +1 and −1 cross 0.21 eV above the valence-band top and 3.46 eV below the conduction-band bottom, so the acceptor level is at least that deep.", "Counting from the valence-band top, the study from r²SCAN's energies, in the same gap, has (0/−1) at 0.68 eV. That study's energy at a charge of 0 isn't plain r²SCAN's, whose self-interaction tends to spread a carrier. The trapped hole's energy is taken from its orbital, as calculated in the same structure without that carrier.", "At a charge of −1, it has 6 O at 1.96 to 2.26 Å, where Zn had 6 O at 1.97 to 2.28 Å. At a charge of +1, it has 5 O at 1.85 to 2.48 Å, where Zn had 6 O at 1.97 to 2.28 Å (of which 1 O is now 2.62 Å away), and lies 0.4 Å off the site, and one O atom has moved 1.1 Å off its site, and two O have formed a bond of 1.55 Å.", "At a charge of +1, HSE06 leaves a force of 1.1 eV/Å, net of any in the perfect cell, on an atom, so that state might gain up to some tenths of an eV by relaxing. With self-interaction taken out, the study in r²SCAN traps a hole 0.68 eV from the valence-band top, at a charge of 0. Methods can differ by half an eV or more on such a carrier, even on one structure.", "These further numbers aren't settled. A state at a charge of 0 isn't counted, since a carrier is bound less than in r²SCAN with its self-interaction taken out. If it is counted, then by HSE06's own states, at +1, 0 and −1, (+1/0) lies 0.11 eV above the valence-band top, and (0/−1) lies 0.31 eV above the valence-band top.", "No starting structure put a second hole into the first one's distortion, so a state with two may lie lower than any here, which would deepen its level or add one.", "HSE06 often makes so wide a gap too narrow, by a few tenths of an eV or, in the widest, by over 2 eV, so levels may lie further from one edge or both than is given, and one just inside the true gap may be missed.", "The remaining notes are on the crystal's structure and ground state.", "Another structure of this formula, one from the Materials Project in space group R-3, lies 65 meV per atom below the crystal."]}, "run_times": {"this_property": ["Our DFT code, r²SCAN single point (10 atoms, 98 k-points): 5 s on 4 vCPUs (Intel Xeon 6975P-C).", "Our DFT code, HSE06 single point (10 atoms, 98 k-points): 15 s on 16 vCPUs (AMD EPYC).", "Our DFT code, r²SCAN single point with band energies (10 atoms, 6×6×6 k-mesh, bands at 4 k-points): 7 s on 4 vCPUs (AMD EPYC).", "Our DFT code, r²SCAN DFPT Γ-point phonons, permittivity and Born charges with their ground state (10 atoms, 162 k-points, further k-points of its own for the field's response): 2.2 min on 4 vCPUs (AMD EPYC 7R43).", "pydefect, finite-size charge corrections, 18 runs: 2 to 3 s each on 4 vCPUs, summing to 39 s.", "Its runs, timed or not, include those on the perfect crystal, and the semilocal search for the defect's structures."]}}